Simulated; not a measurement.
{"formula": "CsAg5Te3", "space_group": "P4_2/mnm", "property": "relaxed structure and ground state", "method": {"name": "vdW-DF-cx", "program": "VASP 6.6.1", "in_general": "The crystal is relaxed with density functional theory in VASP, a plane-wave PAW code, using vdW-DF-cx, a nonlocal van der Waals functional, with spin. DFT starts from a learned potential's guess (PET-MAD or PET-OMat) where that lies near the starting structure, and from the starting structure too where the guess goes far. A few collinear magnetic orders are tried wherever a moment survives, and the relaxation keeps the starting symmetry unless such an order lowers it. All this is at 0 K, for perfectly ordered crystals, without zero-point energy, spin–orbit coupling or a Hubbard U. VASP gives the energies, forces and stresses, and our own optimiser moves the atoms and the cell, with the stress corrected for the finite cutoff."}, "values": {"volume_Å3_per_atom": 26.33, "density_g_per_cm3": 7.39, "formation_energy_eV_per_atom": -0.265, "band_gap_eV": 0.0, "magnetic_order": "none"}, "structure": {"cell": {"a": 14.5, "c": 4.509}, "sites": [["Cs", "4f", 0.1125, 0.1125, 0], ["Ag", "4g", 0.1789, 0.8211, 0], ["Ag", "8i", 0.0145, 0.3983, 0], ["Ag", "8i", 0.2117, 0.4156, 0], ["Te", "4f", 0.4022, 0.4022, 0], ["Te", "8i", 0.178, 0.6161, 0]], "relaxed_in": "vdW-DF-cx", "starting_structure": "a measured one from the Crystallography Open Database", "before_relaxation": {"space_group": "P4_2/mnm", "cell": {"a": 14.672, "c": 4.601}, "sites": [["Cs", "4f", 0.1133, 0.1133, 0], ["Ag", "4g", 0.1762, 0.8238, 0], ["Ag", "8i", 0.0177, 0.3955, 0], ["Ag", "8i", 0.2142, 0.4184, 0], ["Te", "4f", 0.4003, 0.4003, 0], ["Te", "8i", 0.1721, 0.6154, 0]]}}, "measured": ["Measured at an unlisted temperature: a = 14.672 Å and c = 4.601 Å (Li et al., Journal of Alloys and Compounds, 1995; COD 1509919). The relaxed volume is 4.3% smaller. In the measured cell, the relaxed fractional coordinates put every atom within 0.09 Å of its measured place."], "notes_on_the_results": {"notes": ["Relaxed CsAg₅Te₃: space group P4_2/mnm, 36 atoms in the primitive cell, 26.33 Å³ per atom, 7.39 g/cm³", "Neighbours: Cs has 8 Te (4 at 3.78 and 4 at 3.80 Å) [CsTe₈ cube]. Ag1 has 4 Te (2 at 2.80 and 2 at 2.97 Å) and 4 Ag at 3.08 Å [AgTe₄ tetrahedron, angles 90 to 115°]. Ag2 has 3 Te (1 at 2.80 and 2 at 2.91 Å) and 8 Ag at 2.87 to 3.11 Å. Ag3 has 4 Te (1 at 2.77, 1 at 2.95 and 2 at 2.97 Å) and 5 Ag (1 at 2.87, 2 at 3.08 and 2 at 3.11 Å) [AgTe₄ tetrahedron, angles 99 to 116°]. Te1 has 4 Ag (2 at 2.77 and 2 at 2.80 Å) and 4 Cs at 3.80 Å [TeAg₄Cs₄ square antiprism]. Te2 has 7 Ag at 2.80 to 2.97 Å and 2 Cs at 3.78 Å.", "Formation energy: −0.265 eV per atom, from bcc Cs (space group Im-3m), fcc Ag (space group Fm-3m) and trigonal Te (space group P3_121).", "Magnetism: no moments. No lower state came from starting with parallel spins.", "Band gap (vdW-DF-cx): none, or under 0.05 eV, as the valence and conduction bands touch or nearly do. The density of states at the Fermi level, averaged over about 0.1 eV, is 0.04 per eV per atom."]}, "run_times": {"this_calculation": ["The learned potential PET-MAD, first guess at the structure, which DFT may not use (36 atoms): 12 s on 4 vCPUs (AMD EPYC).", "VASP, vdW-DF-cx single point, 4 runs (36 atoms): from 7.0 min (6 k-points, spin-polarised, light settings) to 18 min (81 k-points) on 32 vCPUs (AMD EPYC), summing to 50 min.", "The learned potential PET-OMat, finite-difference Hessian to precondition DFT's relaxation (36 atoms): 8 s on 4 vCPUs (Intel Xeon).", "VASP, vdW-DF-cx relaxation (36 atoms, 20 k-points, 5 steps): 50 min on 32 vCPUs (AMD EPYC).", "VASP, vdW-DF-cx single point with band energies (36 atoms, 81 k-points, bands at 149 k-points): 91 min on 32 vCPUs (Intel Xeon).", "Together these used 101 vCPU-hours."]}}